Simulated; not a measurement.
{"formula": "Ta2Cu", "space_group": "I4/mmm", "property": "Bader charges", "method": {"name": "r²SCAN, with Bader's analysis of the density", "program": "our DFT code", "known_error": "In our tests on over 100 crystals, our DFT code's and VASP's mean charges of an element differed by 0.01 e in the median, and by about 0.3 e at most, in perchlorates, where our DFT code's match a calculation with all the electrons."}, "notes": ["A Bader charge is not an oxidation state: in a salt it's usually smaller, and in an alloy it also counts how the atoms share the space.", "Our own script averages the atoms' charges, and gives any maximum of the density on a bond between two like atoms of a non-metal or metalloid to those atoms.", "Electrons between the atoms, as in an electride, count as an atom's unless the density has a maximum there.", "The values leave out spin–orbit coupling."], "caution": "The crystal's structure or ground state is in some doubt; see the notes after the results.", "structure": {"cell": {"a": 2.769, "c": 12.478}, "sites": [["Ta", "4e", 0, 0, 0.3426], ["Cu", "2a", 0, 0, 0]], "relaxed_in": "r²SCAN", "starting_structure": "a calculated one from the Alexandria database"}, "values": {"mean_charges_e": {"Ta": 0.36, "Cu": -0.72}, "mean_basin_volumes_Å3": {"Ta": 16.6, "Cu": 14.6}}, "ground_state": {"method": "r²SCAN", "program": "our DFT code", "energy_above_hull_meV_per_atom": 79, "magnetic_order": "none"}, "notes_on_the_results": {"notes": ["The remaining notes are on the crystal's structure and ground state.", "Another structure of this formula, one built by analogy with a form of Ta₂Au, in space group P4_2/mnm, lies 26 meV per atom below the crystal."]}, "run_times": {"this_property": ["Our DFT code, r²SCAN single point with Bader charges (3 atoms, 4,608 k-points): 22 s on 4 vCPUs (Intel Xeon)."]}}